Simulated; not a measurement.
{"formula": "Hf2N2S", "space_group": "Immm", "property": "Bader charges", "method": {"name": "r²SCAN, with Bader's analysis of the density", "program": "our DFT code", "known_error": "In our tests on over 100 crystals, our DFT code's and VASP's mean charges of an element differed by 0.01 e in the median, and by about 0.3 e at most, in perchlorates, where our DFT code's match a calculation with all the electrons."}, "notes": ["A Bader charge is not an oxidation state: in a salt it's usually smaller, and in an alloy it also counts how the atoms share the space.", "Our own script averages the atoms' charges, and gives any maximum of the density on a bond between two like atoms of a non-metal or metalloid to those atoms.", "The values leave out spin–orbit coupling.", "The remaining notes are on the crystal's structure and ground state.", "A real form can lie above another if it is made at high pressure or temperature. DFT can also misrank two forms, as r²SCAN puts rutile above anatase, and hcp Co above bcc.", "The gap in r²SCAN is typically 20 to 30% too narrow, by our tests."], "caution": "The crystal's structure or ground state is in some doubt; see the notes after the results.", "values": {"mean_charges_e": {"Hf": 2.41, "N": -1.75, "S": -1.32}, "mean_basin_volumes_Å3": {"Hf": 11.3, "N": 14.9, "S": 30.4}}, "structure": {"cell": {"a": 3.504, "b": 4.13, "c": 11.454}, "sites": [["Hf", "4i", 0, 0, 0.174], ["N", "4j", 0.5, 0, 0.2786], ["S", "2b", 0, 0.5, 0.5]], "relaxed_in": "r²SCAN", "starting_structure": "a calculated one from the Materials Project"}, "ground_state": {"method": "r²SCAN", "program": "our DFT code", "energy_above_hull_meV_per_atom": 44, "magnetic_order": "none"}, "notes_on_the_results": {"notes": ["The remaining notes are on the crystal's structure and ground state.", "The crystal lies 44 meV per atom above another structure of this formula, one built by analogy with a form of Zr₂N₂S, in space group P6_3/mmc."]}, "run_times": {"this_property": ["Our DFT code, r²SCAN single point with Bader charges (5 atoms, 480 k-points): 10 s on 4 vCPUs (AMD EPYC)."]}}